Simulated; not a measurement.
{"material": "amorphous SiO₂/largely crystalline HfO₂ with an oxide layer of 50% Gd and 50% Tm", "family": "dipole layers between amorphous silica and largely crystalline hafnia", "design": {"dopant": "Tm", "codopant": "Gd", "share": 50}, "added_cations_1e14_per_cm2": {"Gd": 3.63, "Tm": 3.63}, "method": "Learned potentials made this structure. NEP89 quenched the two films, and PET-MAD relaxed them, and then, with every mass set to 25 u, melted the middle of the stack at 5000 K, held it at 3200 K for 4.5 ps, cooled it to 1400 K in 9 ps and then to 100 K, and relaxed it. r²SCAN in VASP at 420 eV (PAW, Γ point, dipole correction) then relaxed it for up to 12 steps, towards 0.12 eV/Å. Atoms tagged 0 stayed where the potentials put them, and those tagged 2 moved as one body. A threshold shift is the vacuum step of a blank, which is the same stack with a layer of HfO₂, less this stack's. The learned potential is poor for open 4f shells, so it melted Y in place of Gd, and only the DFT relaxation tells the two apart. There Gd is trivalent, with its 4f electrons held in the core, so their levels are left out of the gap. The learned potential is poor for open 4f shells, so it melted Lu in place of Tm, and only the DFT relaxation tells the two apart. There Tm is trivalent, with its 4f electrons held in the core, so their levels are left out of the gap. Our DFT code has no PAW file of Eu, Gd or Yb with 4f in the core, so VASP calculated these cells. The undoped ones are our DFT code's.", "check_against_measurements": "This method missed its check: for six elements, differences between mean shifts were 0.32 V off, where 0.25 was allowed and predicting no change gives 0.44. That supports a large change's direction, and not its size. The other quantities are unchecked. Measured with Gd alone, in other stacks: about −0.35 V from a cap of unknown dose, though +0.11 V without the gate's silicon overlayer (Caraveo-Frescas et al., Applied Physics Letters, 2012). No measured shift was compared for Tm.", "limits": "There is no silicon channel, gate metal or fixed charge, and the layer was put at the interface by hand. The potentials have no explicit long-range electrostatics. PET-MAD's energies favour large dipoles more than r²SCAN's do, so it probably exaggerates differences between layers. The slab's free faces can set its gap. The melt's height is fixed by an assumed volume for each oxide, which the added thickness mostly repeats.", "note": "This is one small glass. Its step scatters from glass to glass by 0.6 to 1.2 V, depending on the layer, so only the mean of many is a prediction. A state's shares are of its weight inside VASP's PAW spheres, and another division would give other shares.", "caution": "Some of these results are doubtful; see the notes after them.", "zero_of_the_shifts": "The blank only adds HfO₂ to HfO₂, which should shift nothing, yet its vacuum step lies 0.26 ± 0.05 V from that of the stack with no layer, for an unknown cause. So the zero of these shifts is unsure by about that much, and those from the blank were mostly more negative than the measured ones.", "threshold_shift_of_all_cells_V": {"mean": -0.281, "standard_error": 0.082, "cells": 128, "mean_from_the_stack_with_no_layer": -0.016}, "r2SCAN": {"vacuum_step_hafnia_less_silica_eV": -0.767, "slab_gap_eV": 4.437, "highest_filled_state_shares": {"O": 0.95, "Si": 0.0, "Hf": 0.05, "Tm": 0.0, "Gd": 0.0}, "lowest_empty_state_shares": {"O": 0.14, "Si": 0.0, "Hf": 0.7, "Tm": 0.07, "Gd": 0.09}, "threshold_shift_V": -1.055, "largest_force_left_eV_per_angstrom": 0.163, "dopants": {"Gd": {"effective_coordination_number": 4.95, "oxygen_bond_angstrom": 2.279, "share_of_its_oxygens_on_Si": 0.29, "share_of_its_oxygens_on_Hf": 0.59}, "Tm": {"effective_coordination_number": 4.87, "oxygen_bond_angstrom": 2.191, "share_of_its_oxygens_on_Si": 0.39, "share_of_its_oxygens_on_Hf": 0.44}}, "Si_O_Si_bridges": 44, "oxygens_on_one_Si": 8, "O_O_bonds": 0}, "structure_from_the_learned_potentials": {"cell_angstrom": [10.5, 10.5, 29.0], "elements": "O O Si O O O O O O Si Si Si Si O O Si O Si O O O Si Si O O Si O O Si O O O O Si O Si Si O O Si O O O O O O O O Si O O O Si O O O O Si Si Si Si O Si Si O O O O O Si O O Hf O O Hf O Hf Hf O O O Hf Hf O O Hf O Hf O Hf O O O Hf O Hf O O O O O Hf O O O O O O O O O O O O O O O O Hf O O Hf Hf O O O Hf O O Hf Hf O O O Hf O O Hf Hf O Hf Hf Hf O Tm O O O O Tm Gd O Gd Gd Tm O O O Tm O O O Gd", "tags": "11001001010010001110111011101010100111100110100101100101011000010011101021212121212121112222221211111221222211121111211111121122221122221221212211111111111111111111", "positions_angstrom": [[9.687, 2.169, 12.926], [4.583, 8.206, 9.835], [0.344, 5.976, 6.094], [9.718, 9.804, 5.282], [4.264, 2.839, 11.555], [4.152, 6.838, 7.78], [7.251, 0.693, 5.166], [8.84, 4.038, 11.099], [0.529, 8.757, 7.401], [5.987, 0.129, 10.938], [0.458, 9.596, 8.773], [3.5, 6.407, 6.353], [5.916, 2.91, 11.77], [6.832, 5.11, 6.644], [0.654, 3.058, 7.825], [5.507, 4.121, 6.512], [6.913, 10.325, 9.648], [9.552, 8.257, 11.125], [7.386, 5.363, 8.916], [6.113, 8.684, 7.786], [2.584, 2.138, 9.455], [5.936, 4.564, 9.238], [9.364, 5.398, 11.822], [4.323, 5.068, 5.897], [0.538, 8.352, 11.876], [2.019, 8.447, 11.118], [4.262, 0.636, 13.683], [5.189, 3.599, 8.02], [1.012, 2.072, 9.047], [5.562, 2.706, 5.64], [6.583, 1.421, 11.704], [8.28, 10.356, 7.37], [6.033, 9.444, 12.023], [6.818, 10.139, 8.053], [4.544, 0.043, 5.25], [3.429, 1.696, 10.765], [2.879, 0.187, 13.049], [4.849, 6.645, 12.174], [9.707, 9.104, 9.736], [5.759, 1.071, 5.803], [3.595, 9.379, 7.401], [4.798, 5.543, 9.83], [4.477, 0.499, 10.422], [9.48, 6.137, 7.023], [2.349, 1.175, 11.869], [8.721, 3.647, 7.374], [3.735, 7.748, 5.391], [1.757, 9.268, 9.75], [0.486, 8.895, 5.767], [0.352, 4.516, 12.238], [9.466, 6.661, 10.798], [1.92, 6.02, 6.571], [4.563, 8.34, 8.205], [8.489, 8.804, 12.195], [1.916, 9.595, 5.322], [6.398, 3.595, 10.414], [0.292, 7.362, 5.197], [4.287, 6.807, 10.708], [7.14, 9.062, 13.157], [8.717, 0.44, 5.898], [3.476, 9.358, 5.772], [0.119, 4.393, 5.615], [10.071, 3.192, 6.609], [10.035, 3.08, 11.678], [9.642, 1.796, 5.897], [0.574, 0.648, 8.397], [2.628, 6.982, 10.843], [0.192, 2.345, 10.408], [6.636, 7.795, 14.017], [8.234, 5.179, 7.511], [8.661, 5.816, 13.145], [5.866, 0.78, 7.4], [6.651, 5.851, 22.307], [2.372, 6.677, 14.205], [4.902, 6.965, 22.016], [2.31, 7.659, 17.586], [6.65, 4.478, 23.779], [4.763, 4.376, 19.701], [1.404, 3.188, 23.407], [1.501, 8.89, 16.276], [3.153, 4.479, 23.778], [3.022, 8.635, 19.194], [8.402, 8.438, 23.403], [1.373, 10.007, 19.617], [1.405, 9.693, 21.82], [7.885, 2.86, 18.914], [8.548, 4.657, 19.66], [5.323, 2.745, 18.498], [3.151, 5.851, 22.304], [3.151, 9.728, 23.779], [10.152, 0.605, 22.303], [10.152, 4.481, 23.78], [3.152, 2.038, 23.834], [6.652, 7.288, 23.832], [1.449, 4.768, 19.588], [1.403, 4.442, 21.823], [5.951, 6.925, 17.394], [10.177, 5.715, 20.236], [1.519, 5.839, 17.878], [0.915, 3.089, 15.73], [9.937, 0.624, 15.806], [8.4, 4.443, 21.824], [8.402, 3.187, 23.406], [9.605, 8.228, 14.954], [10.152, 2.039, 23.831], [3.151, 7.287, 23.829], [4.902, 1.716, 22.016], [10.152, 7.29, 23.831], [3.247, 0.507, 20.117], [8.545, 3.318, 16.012], [5.832, 7.932, 19.089], [8.4, 9.692, 21.819], [6.528, 0.36, 20.197], [7.404, 8.141, 16.659], [0.494, 8.584, 18.589], [8.039, 0.083, 17.728], [8.401, 6.967, 22.015], [10.434, 3.685, 18.733], [5.345, 5.107, 17.962], [3.637, 1.644, 18.269], [3.248, 5.691, 20.17], [6.673, 5.271, 20.192], [6.767, 3.719, 17.07], [6.652, 0.602, 22.306], [8.288, 5.256, 17.741], [1.637, 0.749, 17.992], [10.151, 9.731, 23.772], [1.403, 8.438, 23.403], [4.902, 9.689, 21.822], [1.403, 1.719, 22.016], [8.233, 0.972, 19.431], [1.375, 1.133, 15.987], [4.903, 4.44, 21.821], [6.653, 2.038, 23.832], [6.652, 9.729, 23.778], [4.902, 8.435, 23.405], [3.349, 1.805, 16.288], [8.402, 1.718, 22.015], [3.152, 0.602, 22.307], [10.106, 4.252, 16.792], [1.402, 6.968, 22.014], [4.885, 9.498, 19.705], [10.151, 5.853, 22.307], [4.903, 3.187, 23.405], [6.41, 5.415, 15.756], [8.236, 6.595, 14.986], [4.203, 7.432, 16.604], [6.329, 2.038, 15.909], [2.827, 9.174, 12.358], [4.862, 10.479, 17.936], [8.486, 1.693, 14.56], [6.365, 10.22, 16.34], [1.74, 0.131, 14.21], [1.083, 8.37, 14.211], [9.615, 9.145, 16.86], [1.488, 4.775, 14.2], [6.187, 3.422, 13.255], [2.911, 3.31, 19.271], [3.533, 4.27, 14.388], [4.667, 2.524, 14.547], [7.373, 10.311, 14.236], [10.372, 5.625, 15.441], [10.112, 0.519, 20.113], [4.603, 6.22, 14.22]]}, "structure_after_r2SCAN": {"cell_angstrom": [10.5, 10.5, 29.0], "elements": "O O Si O O O O O O Si Si Si Si O O Si O Si O O O Si Si O O Si O O Si O O O O Si O Si Si O O Si O O O O O O O O Si O O O Si O O O O Si Si Si Si O Si Si O O O O O Si O O Hf O O Hf O Hf Hf O O O Hf Hf O O Hf O Hf O Hf O O O Hf O Hf O O O O O Hf O O O O O O O O O O O O O O O O Hf O O Hf Hf O O O Hf O O Hf Hf O O O Hf O O Hf Hf O Hf Hf Hf O Tm O O O O Tm Gd O Gd Gd Tm O O O Tm O O O Gd", "tags": "11001001010010001110111011101010100111100110100101100101011000010011101021212121212121112222221211111221222211121111211111121122221122221221212211111111111111111111", "positions_angstrom": [[9.687, 2.192, 12.885], [4.571, 8.196, 9.831], [0.344, 5.976, 6.094], [9.718, 9.804, 5.282], [4.323, 2.746, 11.561], [4.152, 6.838, 7.78], [7.251, 0.693, 5.166], [8.839, 3.996, 11.002], [0.529, 8.757, 7.401], [6.015, 0.074, 10.897], [0.458, 9.596, 8.773], [3.5, 6.407, 6.353], [5.982, 2.84, 11.748], [6.832, 5.11, 6.644], [0.654, 3.058, 7.825], [5.507, 4.121, 6.512], [6.972, 10.28, 9.635], [9.517, 8.216, 11.055], [7.385, 5.366, 8.912], [6.113, 8.684, 7.786], [2.645, 2.124, 9.387], [5.945, 4.553, 9.238], [9.295, 5.385, 11.72], [4.323, 5.068, 5.897], [0.508, 8.257, 11.794], [1.994, 8.377, 11.062], [4.243, 0.512, 13.644], [5.189, 3.599, 8.02], [1.058, 2.067, 9.025], [5.562, 2.706, 5.64], [6.647, 1.358, 11.641], [8.28, 10.356, 7.37], [6.019, 9.383, 11.965], [6.818, 10.139, 8.053], [4.544, 0.043, 5.25], [3.483, 1.652, 10.694], [2.861, 0.111, 12.969], [4.787, 6.659, 12.174], [9.69, 9.111, 9.704], [5.759, 1.071, 5.803], [3.595, 9.379, 7.401], [4.816, 5.532, 9.833], [4.535, 0.47, 10.324], [9.48, 6.137, 7.023], [2.393, 1.101, 11.766], [8.721, 3.647, 7.374], [3.735, 7.748, 5.391], [1.757, 9.243, 9.722], [0.486, 8.895, 5.767], [0.301, 4.558, 12.178], [9.405, 6.634, 10.677], [1.92, 6.02, 6.571], [4.563, 8.34, 8.205], [8.477, 8.749, 12.153], [1.916, 9.595, 5.322], [6.41, 3.573, 10.402], [0.292, 7.362, 5.197], [4.271, 6.789, 10.693], [7.122, 9.004, 13.104], [8.717, 0.44, 5.898], [3.476, 9.358, 5.772], [0.119, 4.393, 5.615], [10.071, 3.192, 6.609], [10.047, 3.085, 11.631], [9.642, 1.796, 5.897], [0.574, 0.648, 8.397], [2.604, 6.919, 10.759], [0.286, 2.363, 10.406], [6.598, 7.779, 14.004], [8.234, 5.179, 7.511], [8.559, 5.821, 13.021], [5.866, 0.78, 7.4], [6.578, 5.788, 22.139], [2.292, 6.646, 14.323], [4.829, 6.901, 21.848], [2.273, 7.665, 17.443], [6.576, 4.414, 23.612], [4.66, 4.302, 19.566], [1.33, 3.124, 23.24], [1.511, 8.996, 16.18], [3.08, 4.415, 23.61], [2.971, 8.601, 19.058], [8.329, 8.374, 23.235], [1.312, 9.953, 19.486], [1.331, 9.629, 21.653], [7.811, 2.821, 18.796], [8.474, 4.621, 19.52], [5.232, 2.677, 18.407], [3.078, 5.788, 22.137], [3.078, 9.664, 23.611], [10.079, 0.541, 22.135], [10.079, 4.417, 23.612], [3.079, 1.974, 23.666], [6.579, 7.224, 23.664], [1.381, 4.748, 19.427], [1.33, 4.378, 21.656], [5.94, 6.843, 17.39], [10.106, 5.673, 20.079], [1.508, 5.832, 17.734], [0.836, 3.018, 15.654], [9.866, 0.592, 15.687], [8.327, 4.379, 21.657], [8.329, 3.124, 23.239], [9.548, 8.118, 14.937], [10.079, 1.976, 23.664], [3.078, 7.223, 23.662], [4.829, 1.652, 21.849], [10.079, 7.227, 23.663], [3.164, 0.466, 19.982], [8.432, 3.242, 15.942], [5.799, 7.925, 19.015], [8.327, 9.628, 21.651], [6.448, 0.324, 20.052], [7.364, 8.037, 16.613], [0.482, 8.514, 18.452], [7.894, 0.075, 17.594], [8.328, 6.903, 21.848], [10.359, 3.65, 18.609], [5.223, 5.035, 17.837], [3.532, 1.606, 18.142], [3.171, 5.634, 20.03], [6.594, 5.243, 20.026], [6.657, 3.634, 16.984], [6.578, 0.538, 22.139], [8.19, 5.215, 17.617], [1.554, 0.713, 17.886], [10.078, 9.667, 23.605], [1.33, 8.374, 23.236], [4.828, 9.626, 21.654], [1.33, 1.655, 21.848], [8.145, 0.931, 19.298], [1.3, 1.037, 15.886], [4.83, 4.376, 21.654], [6.58, 1.974, 23.665], [6.579, 9.665, 23.61], [4.829, 8.372, 23.238], [3.253, 1.764, 16.164], [8.328, 1.655, 21.848], [3.078, 0.538, 22.14], [10.006, 4.144, 16.684], [1.328, 6.904, 21.847], [4.811, 9.476, 19.565], [10.078, 5.789, 22.14], [4.83, 3.123, 23.237], [6.326, 5.344, 15.679], [8.176, 6.475, 14.947], [4.242, 7.463, 16.554], [6.22, 1.975, 15.834], [2.798, 9.098, 12.298], [4.746, 10.456, 17.814], [8.362, 1.684, 14.445], [6.202, 10.054, 16.193], [1.672, 0.128, 14.072], [1.001, 8.357, 14.146], [9.494, 9.126, 16.811], [1.434, 4.724, 14.174], [6.282, 3.269, 13.256], [2.816, 3.273, 19.125], [3.49, 4.226, 14.252], [4.59, 2.458, 14.458], [7.357, 10.266, 14.15], [10.248, 5.522, 15.344], [10.024, 0.432, 19.945], [4.548, 6.215, 14.248]]}, "notes_on_the_results": {"known_limit": "Where our DFT code holds a lanthanide's 4f shell in the core, it uses pslibrary's PAW files with an added f projector. That projector was set by agreement with VASP, so a repeat in VASP isn't wholly independent. "}, "run_times": ["melt and quench of 2 cells with the learned potential PET-MAD, 64 runs (164 atoms): 3,252 to 5,712 s each on 4 vCPUs (AMD EPYC, Intel Xeon).", "r²SCAN relaxation in VASP, 128 runs (164 atoms): 1,380 to 11,804 s each on 16 vCPUs (AMD EPYC, Intel Xeon).", "HSE06 single point in VASP, 4 runs (164 atoms): 1,364 to 2,276 s each on 16 vCPUs (AMD EPYC)."]}